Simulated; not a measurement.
{"formula": "SrC2", "space_group": "I4/mmm", "property": "relaxed structure and ground state", "method": {"name": "HSEsol", "program": "dft", "in_general": "The crystal is relaxed with density functional theory in a plane-wave PAW code, using HSEsol, a hybrid of PBEsol with a quarter of exact exchange at short range, with spin. DFT starts from a learned potential's guess (PET-MAD or PET-OMat) where that lies near the starting structure, and from the starting structure too where the guess goes far. A few collinear magnetic orders are tried wherever a moment survives, and the relaxation keeps the starting symmetry unless such an order lowers it. All this is at 0 K, for perfectly ordered crystals, without zero-point energy, spin–orbit coupling, a Hubbard U or long-range dispersion forces. Here r²SCAN relaxes each crystal first and searches its magnetic orders. HSEsol then relaxes it again on a coarser k-mesh, and its energy is corrected to the usual mesh by the change that r²SCAN shows between the two. In HSE06, where we tested it, that leaves an error of about 2 meV per atom in an insulator, and up to 20 in a metal. Where both functionals give a crystal no moments and a gap of over 0.15 eV, and r²SCAN shows that the coarser mesh displaces its structure, that is corrected in the same way.", "caveats": ["HSEsol keeps HSE06's screening length, which HSE06's authors chose partly by its agreement with 13 solids' measured band gaps, and this crystal may have been among them."]}, "values": {"volume_Å3_per_atom": 18.49, "density_g_per_cm3": 3.34, "formation_energy_eV_per_atom": 0.028, "band_gap_eV": 2.76, "least_direct_gap_eV": 3.66, "magnetic_order": "none"}, "structure": {"cell": {"a": 4.056, "c": 6.741}, "sites": [["Sr", "2a", 0, 0, 0], ["C", "4e", 0, 0, 0.4074]], "relaxed_in": "HSEsol", "starting_structure": "a calculated one from the Materials Project", "before_relaxation": {"space_group": "I4/mmm", "cell": {"a": 4.098, "c": 6.813}, "sites": [["Sr", "2a", 0, 0, 0], ["C", "4e", 0, 0, 0.4079]]}}, "notes_on_the_results": {"notes": ["Relaxed SrC₂: space group I4/mmm, 3 atoms in the primitive cell, 18.49 Å³ per atom, 3.34 g/cm³", "Neighbours: Sr has 10 C (2 at 2.75 and 8 at 2.94 Å). C has 1 C at 1.25 Å and 5 Sr (1 at 2.75 and 4 at 2.94 Å).", "Formation energy: 0.028 eV per atom, from fcc Sr (space group Fm-3m, ferromagnetic in the lowest state that our search found in HSEsol, unlike the real metal) and graphite (space group P6_3/mmc).", "Magnetism: no moments.", "r²SCAN had relaxed the crystal to 19.08 Å³ per atom.", "Band gap (HSEsol): 2.76 eV, indirect, from a point near k = (0, 0, 0.8) to the zone-boundary point k = (0.5, 0.5, 0). The least direct gap is 3.66 eV, at the zone-boundary point k = (0.5, 0.5, 0). On this structure r²SCAN's gap is 1.91 eV, and its least direct gap is 2.74 eV. Here k is in the reciprocal axes of the conventional cell."]}, "run_times": {"this_calculation": ["r²SCAN single point, 4 runs (3 atoms): from 2 s (5×5×5 k-mesh) to 4 s (9×9×9 k-mesh) on 4 vCPUs (Intel Xeon), summing to 14 s.", "r²SCAN relaxation (3 atoms, 144 k-points, 5 steps): 4 s on 4 vCPUs (Intel Xeon).", "HSEsol relaxation (3 atoms, 5×5×5 k-mesh, 5 steps): 25 s on 16 vCPUs (Intel Xeon).", "r²SCAN single point with band energies, 2 runs (3 atoms, 200 k-points): 2 s (bands at 10 k-points) and 3 s (bands at 108 k-points) on 4 vCPUs.", "HSEsol single point with band energies (3 atoms, 6×6×6 k-mesh, bands at 2 k-points): 7 s on 16 vCPUs (Intel Xeon).", "Together these used 10 vCPU-minutes."]}}